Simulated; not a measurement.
{"formula": "La2AuGaSe5", "space_group": "Cmc2_1", "property": "band gap under pressure", "method": {"name": "r²SCAN+rVV10, from cells of slightly less and more volume with the shape and atoms relaxed, at 0 K", "program": "dft", "known_error": "In our tests of r²SCAN on nine mostly stiff crystals without moments, the gap's dE/d ln V was on average 1.0 eV from the measured one and its dE/dP 7 meV per GPa, though a soft crystal's error per GPa can be many times that."}, "notes": ["The slopes leave out spin–orbit coupling, which can change them."], "caution": "The crystal's structure or ground state is in some doubt; see the notes after the results.", "values": {"gap_slope_with_pressure_meV_per_GPa": 20.3, "gap_slope_with_log_volume_eV": -1.06, "least_direct_gap_slope_with_log_volume_eV": -1.06, "hydrostatic_bulk_modulus_GPa": 52.5}, "structure": {"cell": {"a": 4.177, "b": 18.434, "c": 11.741}, "sites": [["La", "4a", 0, 0.1144, 0], ["La", "4a", 0, 0.1169, 0.3846], ["Au", "4a", 0, 0.2523, 0.5912], ["Ga", "4a", 0, 0.4105, 0.216], ["Se", "4a", 0, 0.0392, 0.6308], ["Se", "4a", 0, 0.3093, 0.3458], ["Se", "4a", 0, 0.3167, 0.0368], ["Se", "4a", 0, 0.3703, 0.692], ["Se", "4a", 0, 0.4928, 0.3981]], "relaxed_in": "r²SCAN+rVV10", "starting_structure": "a calculated one from the Alexandria database"}, "ground_state": {"method": "r²SCAN+rVV10", "program": "dft", "energy_above_hull_meV_per_atom": 92, "band_gap_eV": 0.68, "band_gap_with_spin_orbit_eV": 0.63, "magnetic_order": "none"}, "notes_on_the_results": {"notes": ["With 2% less and more volume (steps of 0.02 in ln V), and the shape and atoms relaxed, the pressure changes by +1.11 and −0.99 GPa, which is a bulk modulus of 52.5 GPa. Each 1% of volume changes a by 0.06%, b by 0.64% and c by 0.30%.", "The r²SCAN+rVV10 gap changes by +18 meV when squeezed and by −25 meV when stretched, so dE/d ln V is −1.06 eV and dE/dP is 20.3 meV per GPa.", "The gap stays direct, so the least direct gap has nearly the same slope.", "The remaining notes are on the crystal's structure and ground state.", "At its size, the gap in r²SCAN+rVV10 is typically 20 to 40% too narrow, by our tests, and can be under half the real one."]}, "run_times": {"this_property": ["r²SCAN+rVV10 relaxation in a fixed cell, 8 runs (18 atoms, 80 k-points): from 30 s to 2.6 min (both of those: 6 steps) on 16 vCPUs, summing to 12 min.", "r²SCAN+rVV10 single point with band energies, 3 runs (18 atoms, 80 k-points): from 11 s (bands at 21 k-points) to 78 s (bands at 54 k-points) on 16 vCPUs, summing to 2.3 min.", "Together these used 3.8 vCPU-hours."]}}